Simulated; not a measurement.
{"formula": "Mg2SnTa2O8", "space_group": "C2/c", "property": "Mössbauer parameters", "of": {"nucleus": "119Sn"}, "method": {"name": "r²SCAN", "program": "dft", "known_error": "In our tests its isomer shifts missed 27 measured ones by 0.12 mm/s on average, and its splittings were typically a quarter off, and too large for tin(II)."}, "notes": ["The parameters are for atoms at rest. Velocities are for the γ ray of 23.87 keV. The splitting has the sign of eQVzz, for the excited level's tabulated quadrupole moment Q of −132 mb (Stone, IAEA, INDC(NDS)-0833, 2021).", "The isomer shift is against CaSnO₃ or SnO₂, from the density at the nucleus by a straight line that is fitted to the measured shifts of 27 sites. How well it ranks similar crystals hasn't been tested.", "Spin–orbit coupling is left out, which can move the gradients at and beside Sn and Ta. In our tests it moved some heavy elements' by next to nothing, and Bi's in Bi₂Se₃ by over half.", "The remaining notes are on the crystal's structure and ground state.", "In a wide-gap oxide of Ti, V, Nb, Ta, Mo or W, the gap in r²SCAN is typically 0 to 15% below the measured edge of absorption, by our tests."], "values": {"sites": {"Sn": {"isomer_shift_mm_per_s": 4.34, "quadrupole_splitting_mm_per_s": 0.29, "Vzz_1e21_V_per_m2": -3.4, "asymmetry": 0.42, "Vzz_axis": "at 21° to its shortest bond (to O)"}}}, "structure": {"cell": {"a": 20.743, "b": 5.974, "c": 5.256, "beta": 91.94}, "sites": [["Mg", "8f", 0.2303, 0.1411, 0.2442], ["Sn", "4e", 0, 0.1899, 0.25], ["Ta", "8f", 0.1273, 0.3301, 0.7302], ["O", "8f", 0.0694, 0.1166, 0.6172], ["O", "8f", 0.0852, 0.4151, 0.0371], ["O", "8f", 0.1916, 0.3894, 0.4487], ["O", "8f", 0.1964, 0.1459, 0.8789]], "relaxed_in": "r²SCAN", "starting_structure": "a calculated one from the Materials Project"}, "ground_state": {"method": "r²SCAN", "program": "dft", "energy_above_hull_meV_per_atom": 100, "magnetic_order": "none"}, "notes_on_the_results": {"notes": ["By Löwdin's projections, Sn's valence shell holds 1.86 s and 1.12 p electrons, of which the p orbital along the axis of Vzz holds 0.38 electrons, and the two across it 0.37 each on average. These counts move charge from anions to cations, so they compare only between sites with like neighbours, and to about 0.03 electron. In our tests an imbalance of under 0.2 electron followed the gradient poorly. In a few test crystals an s electron was worth about +3.6 mm/s of shift, and a p electron −0.4."]}, "run_times": {"this_property": ["r²SCAN single point with electric field gradients (26 atoms, 120 k-points): 10 s on 16 vCPUs (AMD EPYC).", "r²SCAN single point (26 atoms, 120 k-points): 15 s on 16 vCPUs (AMD EPYC).", "Together these used 6.7 vCPU-minutes."]}}